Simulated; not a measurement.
{"formula": "Y2NiAs2", "space_group": "P6_3/mmc", "property": "surface energy and work function", "of": {"face": "(0 0 0 1)", "terminations": ["half a plane of Y, with As at 1.68 Å beneath it as cut", "half a plane of Y, with NiAs at 1.90 Å beneath it as cut"]}, "method": {"name": "r²SCAN on a slab", "program": "dft", "known_error": "In our r²SCAN tests, work functions were 0.2 eV too low on average and up to 0.7 (37 faces of 16 crystals), and five elements' mean surface energies within 21% of measurement; compounds' are untested."}, "notes": ["The slab has no spin, so any moment that Ni would take up at the face is left out.", "The surface stress is rough: in our test on one face of a metal, it went from 0.8 to 1.9 N/m with the mesh and the thickness.", "The cut leaves half of one plane on each side, and a face that ends in a whole plane can have very different values.", "The cut breaks 20.8 Y–As (2.89 to 3.03 Å) and 10.4 Y–Ni (3.03 Å) bonds per nm², for the two new faces together.", "The slab's two sides differ, so its energy and stress are their means, and any pair of numbers is in the order of the terminations.", "The slab is bare and stoichiometric. A learned potential (PET-OMat) chose its cut and starting positions, from which r²SCAN relaxed it, with its middle held. A reconstruction may have been missed, and no other thickness was tried."], "caution": "Some of these results are doubtful; see the notes after them.", "structure": {"cell": {"a": 4.079, "c": 14.317}, "sites": [["Y", "4f", "1/3", "2/3", 0.6173], ["Ni", "2b", 0, 0, 0.25], ["As", "2a", 0, 0, 0], ["As", "2c", "1/3", "2/3", 0.25]], "relaxed_in": "r²SCAN", "starting_structure": "a calculated one from the Open Quantum Materials Database", "slab": {"atoms": 20, "thickness_A": 14.3, "surface_cell": {"a": 4.08, "b": 7.07, "gamma": 90.0}}}, "values": {"mean_surface_energy_J_per_m2": 1.76, "work_function_eV": [1.94, 2.24], "mean_tensile_surface_stress_averaged_over_directions_N_per_m": -0.5, "outer_atoms_move_out_from_slab_middle_A": [{"Y": -0.41}, {"Y": -0.37}]}, "ground_state": {"method": "r²SCAN", "program": "dft", "energy_above_hull_meV_per_atom": 36, "magnetic_order": "none"}, "notes_on_the_results": {"notes": ["Another cut of this face gives 1.97 J/m², as the mean of its two sides.", "Another cut of this face, which the learned potential puts about as low or lower, wasn't calculated to the end or failed a check."]}, "run_times": {"this_property": ["The learned potential PET-OMat, first guess at the structure, which DFT may not use (10 atoms): 11 s on 4 vCPUs (AMD EPYC).", "The learned potential PET-OMat, screening and relaxations of candidate slabs, 3 runs (at most 112 atoms): from 26 s (1 face) to 2.8 min (14 faces) on 16 vCPUs, summing to 4.1 min.", "r²SCAN relaxation in a fixed cell, 5 runs (cell with vacuum): from 10 s (10 atoms, 81 k-points, 4 steps) to 1.8 min (60 atoms, 15 k-points, 6 steps) on 16 vCPUs, summing to 5.0 min.", "r²SCAN single point, 7 runs: from 16 s (20 atoms, 112 k-points, cell with vacuum) to 1.8 min (60 atoms, 28 k-points, cell with vacuum) on 16 vCPUs, summing to 6.4 min.", "r²SCAN single point, 2 runs (10 atoms): 11 s (980 k-points) and 14 s (196 k-points, cell with vacuum) on 4 vCPUs (AMD EPYC).", "Together these used 4.2 vCPU-hours.", "These runs were for 5 cuts of its faces together."]}}